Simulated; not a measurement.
{"formula": "NaInF3", "space_group": "C2/m", "property": "band gap", "method": {"name": "HSE06, without phonons or spin–orbit coupling, but for the values that name the coupling", "program": "dft", "known_error": "In our tests on 31 oxides and halides of Zn, Cd, Ga, In, Ge, Sn or Sb, HSE06's gap was nearly always narrower than the measured one, by 0.55 eV on average."}, "notes": ["Coordinates of k are in the reciprocal axes of the conventional cell."], "caution": "The crystal's structure or ground state is in some doubt; see the notes after the results.", "structure": {"cell": {"a": 11.916, "b": 3.367, "c": 8.236, "beta": 108}, "sites": [["Na", "4i", 0.1802, 0, 0.1179], ["In", "4i", 0.4513, 0, 0.3259], ["F", "4i", 0.0466, 0, 0.2544], ["F", "4i", 0.1813, 0, 0.705], ["F", "4i", 0.3646, 0, 0.0655]], "relaxed_in": "r²SCAN", "starting_structure": "a calculated one from the Alexandria database"}, "values": {"band_gap_eV": 3.42, "gap_type": "indirect", "valence_top_at": "zone-boundary point k = (0.5, 0.5, −0.5)", "conduction_bottom_at": "zone-boundary point k = (0, 0, 0.5)", "least_direct_gap_eV": 4.59, "least_direct_gap_at": "zone-boundary point k = (0, 0, 0.5)", "band_gap_with_spin_orbit_eV": 3.42}, "ground_state": {"method": "r²SCAN", "program": "dft", "energy_above_hull_meV_per_atom": 33, "band_gap_eV": 2.78, "magnetic_order": "none"}, "notes_on_the_results": {"notes": ["Spin–orbit coupling doesn't change the gap in r²SCAN on this structure, and so is taken not to change HSE06's.", "The remaining notes are on the crystal's structure and ground state.", "The crystal's relaxation began in space group P-1 with 10 atoms in the primitive cell, and ended within 0.03 Å of the higher symmetry of space group C2/m.", "Learned potentials relaxed some other structures of this formula and put them higher, and DFT didn't calculate them, so one may still be lower."]}, "run_times": {"this_property": ["HSE06 single point with band energies (10 atoms, 84 k-points, bands at 6 k-points): 11 s on 16 vCPUs (AMD EPYC).", "r²SCAN+SOC single point with band energies (10 atoms, 80 k-points, with a search for the band edges over many further k-points): 10 s on 16 vCPUs (AMD EPYC).", "Together these used 5.6 vCPU-minutes.", "Of these, the runs added for a study of the band edges with spin–orbit coupling (methods run: r²SCAN+SOC) used 2.7 vCPU-minutes.", "A calculation may also rest on runs that weren't added for it."]}}